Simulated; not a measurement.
{"formula": "V2RhPt5", "space_group": "Amm2", "property": "a calculation that gave no result", "of": {"calculation": "magnetocrystalline anisotropy", "settings": {"functional": "r2SCAN", "self-consistent": false}}, "method": {"name": "magnetocrystalline anisotropy, for the crystal as relaxed in r²SCAN", "program": "dft"}, "notes": ["The remaining notes are on the crystal's structure and ground state.", "r²SCAN can give a metal moments that are too large, or that the real one lacks, and can choose the wrong order."], "caution": "The crystal's structure or ground state is in some doubt; see the notes after the results.", "structure": {"cell": {"a": 4.445, "b": 5.47, "c": 9.544}, "sites": [["V", "2a", 0, 0, 0], ["V", "2b", 0.5, 0, 0.3375], ["Rh", "2a", 0, 0, 0.4991], ["Pt", "2b", 0.5, 0, 0.8382], ["Pt", "4d", 0, 0.2453, 0.2518], ["Pt", "4e", 0.5, 0.2493, 0.0832]], "relaxed_in": "r²SCAN", "starting_structure": "a calculated one from the Open Quantum Materials Database"}, "ground_state": {"method": "r²SCAN", "program": "dft", "energy_above_hull_meV_per_atom": 22, "magnetic_order": "ferromagnetic", "kind_of_order_is_decided_in_this_method": false}, "notes_on_the_results": {"notes": ["The anisotropy is not settled, since the finest k-mesh gives K = 0.35 MJ/m³, but only to within about 0.59. Spin–orbit coupling is added to the collinear state by second variation. In r²SCAN the spin moments within atomic spheres are V1 1.03, V2 1.05, Rh −0.38, Pt1 −0.09, Pt2 −0.10, Pt3 −0.10 μB. The net spin moment gives μ₀M = 0.14 T. The magnetic atoms are taken to be those of V1 and V2. The finest k-mesh has 11,907 points, with 74 empty bands and a smearing of 0.1 eV.", "The remaining notes are on the crystal's structure and ground state.", "The magnetic order is undecided, since the lowest states are too close to rank with confidence."]}, "run_times": {"this_calculation": ["r²SCAN single point with force-theorem magnetic anisotropy, 3 runs (8 atoms, 441 k-points, spin-polarised): from 70 s to 15 min (11,907-point k-mesh for the non-self-consistent bands) on 16 vCPUs, summing to 24 min.", "pymatgen, Ewald sums of magnetic dipoles: 1 s on 4 vCPUs (AMD EPYC).", "Together these used 6.4 vCPU-hours."]}}